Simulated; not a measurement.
{"step": "SiCl2OCH3* → CH3O* + SiCl2*", "face": "ZrSi₂(021)", "about": "Part of a network of reactions for the thermal atomic layer deposition of ZrSi2 on itself. The slab was cut from the crystal at rev-vdW-DF2's lattice (a = 3.698, b = 14.789, c = 3.674 Å), and is 8.9 Å thick, with its lowest 56% of atoms held and Si outermost. In rev-vdW-DF2 it had the lowest surface energy, by only 2.8%, of 36 endings of 9 low-index faces that aren't polar, each in its smallest cell, at chemical potentials midway between those of the film's equilibria with its two neighbouring solids. In rev-vdW-DF2's tests of this slab with Cl, CO and an adatom, a finer k-mesh than the energies' moved an energy of adsorption by up to 0.02 eV (1.3%), a wider cell (where the site was the same) by 0.03 eV (2.3%), and more held layers by 0.10 eV (7.1%), where the percentages are of those energies' mean size. By rev-vdW-DF2's static energies this ending would take up more Si even at the film's Si-poor limit, so a lone fragment here binds to a face that would probably be partly covered.", "method": "Plane-wave PAW DFT in our DFT code. rev-vdW-DF2 made the structures and vibrations, from starts that learned potentials proposed, and r²SCAN+rVV10, optB88-vdW and RPBE are single points on those structures. optB88-vdW is close kin to rev-vdW-DF2, so their agreement shows little, and RPBE has no dispersion, so it binds large fragments too weakly. A star marks what is adsorbed. Each fragment is alone in its cell on a clean face, where a film that grows is crowded and rough. Energies are electronic, with no zero-point energy unless they say so. The slab is Zr18Si36, with its lowest 30 atoms held, in a cell of 0.92 nm² by 25 Å, with a dipole correction. Its k-mesh is 2×2 shifted for structures and 3×3 for energies, which are extrapolated from a Gaussian smearing of 0.2 eV. Each energy had a search for lower electronic states. rev-vdW-DF2's also tested for a magnet, and the other methods have spin only where it found one. Wavenumbers are with the slab held still, so by the reduced mass the stretch of a bond to one of its atoms is too low, by up to about half where that atom is much the lighter. Reactants and products are each at their lowest found, and apart, from runs that aren't among those timed here. Atoms count as bonded within 1.22 times the sum of their covalent radii plus 0.1 Å, and hollows of different stacking aren't told apart.", "search": "The learned potential PET-MAD began 18 scans and 40 guesses with the bonds half made, and refined the lowest, which it also tried at 24 other places. Another learned potential climbed from 32 copies of the lowest tops. DFT tried 3 of the lowest paths, and a lower one may exist. Moves between sites and conformers are taken to be faster than the step. One calculator jumped between all these structures, which is the likely cause of any warning on its trajectory's energy.", "known_errors": ["Against 15 barriers of small molecules on Ru, Rh, Ir and NiAl, derived from measurements (three are those of functionals that match molecular beams, one of them RPBE), the mean absolute error was 0.41 eV (46% of the mean size) in rev-vdW-DF2, 0.50 (55%) in r²SCAN+rVV10, 0.35 (39%) in optB88-vdW and 0.16 (18%) in RPBE. On average rev-vdW-DF2 put the 7 from the gas 0.56 eV (77%) too low, the 5 splittings on the surface 0.29 eV (31%) too low and the 3 recombinations 0.28 eV (22%) too high. In rev-vdW-DF2, 29 differences between them of over 0.2 eV (0.87 on average) were 58% off, and 86% had the right sign. So rev-vdW-DF2 missed our pass mark (0.2 eV and 25%, with differences under 50% off and 85% right in sign). RPBE met it. Trends between faces are barely tested. No measured case had a halogen, a precursor or a large ligand, or was on Mo or a silicide.", "A random 162 steps were searched again on PET-MAD alone, about three times as hard and from another seed. In rev-vdW-DF2 its top was over 0.1 eV lower (about 14% of a typical barrier) in 24, and that much higher in 11. Only 10 of the lower ones were converged saddles that lead to the products, and those were at most 0.5 eV lower.", "As a test of the program alone, VASP made r²SCAN+rVV10 single points on the same structures for 1099 steps of smaller fragments without spin. Its barriers differed from our DFT code's by a mean 0.004 eV (0.6% of their mean size), and by at most 0.03."], "outcome": "The top is a saddle that was converged on DFT's forces, with a negative curvature along its mode. DFT relaxations from its two sides gave the structures before and after it. Those could stop at 0.05 eV/Å, so either may be a shelf and no true minimum.", "top_above_the_reactants_eV": {"rev-vdW-DF2": 0.92, "r²SCAN+rVV10": 1.21, "optB88-vdW": 1.04, "RPBE": 1.29, "range": "0.37 eV, 33% of their mean size (0.29 eV without RPBE)"}, "reaction_energy_eV": {"rev-vdW-DF2": -0.18, "r²SCAN+rVV10": -0.19, "optB88-vdW": -0.1, "RPBE": -0.22, "range": "0.12 eV, 70% of their mean size (0.09 eV without RPBE)", "signs": "agree"}, "rates": {"about": "By transition-state theory, at kT/h over the highest in free energy of the top and the two sides, with no tunnelling, diffusion or count of equivalent paths. Where two fragments meet, a constant is per site, and is to be multiplied by both coverages. The adsorbate's atoms vibrate harmonically on a rigid slab, with imaginary modes and those under 50 cm⁻¹ raised to that, which understates the entropy of what is loosely bound.", "°C": [200, 300, 400], "forward": {"rev-vdW-DF2_zero_point_change_to_the_top_eV": -0.05, "rev-vdW-DF2_prefactor_over_the_top_at_300_°C_per_s": "1.8e+12", "log10_rate_constant_per_s": {"rev-vdW-DF2": [2.9, 4.5, 5.7], "r²SCAN+rVV10": [-0.2, 2.0, 3.6], "optB88-vdW": [1.6, 3.5, 4.9], "RPBE": [-1.1, 1.3, 3.0], "range": [4.0, 3.2, 2.7], "range_without_RPBE": [3.1, 2.5, 2.1]}}, "backward": {"rev-vdW-DF2_zero_point_change_to_the_top_eV": -0.01, "rev-vdW-DF2_prefactor_over_the_top_at_300_°C_per_s": "6.5e+11", "log10_rate_constant_per_s": {"rev-vdW-DF2": [0.2, 2.2, 3.7], "r²SCAN+rVV10": [-2.9, -0.4, 1.5], "optB88-vdW": [-0.2, 1.9, 3.4], "RPBE": [-4.1, -1.4, 0.6], "range": [4.3, 3.6, 3.1], "range_without_RPBE": [3.1, 2.6, 2.2]}}}, "in_rev-vdW-DF2": {"apart": {"SiCl2OCH3*": "O to 1 Zr; Si to 1 Si and 1 Zr", "CH3O*": "O to 1 Si and 1 Zr", "SiCl2*": "Si to 2 Si and 1 Zr"}, "along_the_path": {"before": {"eV_against_the_top_on_the_structures_mesh": -0.05, "parting_O5–Si6_Å": 1.91, "bonded": "O to 1 Si and 1 Zr; Si to 1 Si and 2 Zr; Cl to 1 Zr"}, "top": {"eV_against_the_top_on_the_structures_mesh": 0.0, "parting_O5–Si6_Å": 2.32, "bonded": "O to 1 Si and 1 Zr; Si to 1 Si and 2 Zr; Cl to 1 Zr"}, "after": {"eV_against_the_top_on_the_structures_mesh": -0.27, "parting_O5–Si6_Å": 3.48, "bonded": "O to 1 Si and 1 Zr; Si to 1 Si and 1 Zr; Cl to 1 Zr"}}, "at_the_top": {"bonds_to_the_slab_Å": {"O5–Si(s)": [1.83], "O5–Zr(s)": [2.35], "Si6–Si(s)": [2.6], "Si6–Zr(s)": [2.74, 3.39], "Cl8–Zr(s)": [2.88]}, "own_bonds_Å": {"C1–H2": 1.1, "C1–H3": 1.1, "C1–H4": 1.1, "C1–O5": 1.46, "Si6–Cl7": 2.1, "Si6–Cl8": 2.3}, "bader_charge_e": -1.08, "bader_charges_e": {"C1": 0.4, "H2": 0.05, "H3": 0.04, "H4": 0.04, "O5": -1.34, "Si6": 1.12, "Cl7": -0.72, "Cl8": -0.68}, "work_function_eV": {"clean": 4.95, "with_it": 4.55}, "d_band_centre_of_the_bonded_atoms_when_clean_eV": 1.3, "largest_move_of_a_slab_atom_Å": 0.31, "wavenumbers_cm-1": "72i 58 74 105 118 122 151 162 180 195 248 295 350 389 486 917 1128 1141 1407 1422 1428 2936 3022 3053", "structure_Å": "C1 0.00 0.00 1.89; H2 -0.87 0.35 2.46; H3 0.59 -0.72 2.47; H4 0.62 0.85 1.58; O5 -0.50 -0.67 0.69; Si6 -1.93 -2.49 0.95; Cl7 -2.49 -2.13 2.94; Cl8 0.11 -3.40 1.46; Zr(s) -1.77 0.21 -1.09; Si(s) 0.60 -1.23 -0.65; Zr(s) -3.74 -2.86 -1.07; Si(s) -1.65 -4.56 -0.60; Zr(s) 1.13 -3.95 -1.17"}}, "run_times": ["a search for a fragment's poses with the learned potential PET-MAD (62 atoms): 545 s on 16 vCPUs (Intel Xeon).", "a search for a step's saddles with the learned potential PET-MAD (62 atoms): 914 s on 16 vCPUs (Intel Xeon).", "rev-vdW-DF2 search for a saddle and its ends in our DFT code, with the learned potential PET-MAD choosing the steps (62 atoms): 449 s on 16 vCPUs (Intel Xeon).", "rev-vdW-DF2 relaxation of a slab in our DFT code (54 atoms): 18 s on 16 vCPUs (AMD EPYC).", "rev-vdW-DF2 single point on a slab in our DFT code, with a search for lower electronic states, 3 runs (54 to 62 atoms): 11 to 162 s each on 16 vCPUs (AMD EPYC).", "r²SCAN+rVV10 single point on a slab in our DFT code, with a search for lower electronic states, 2 runs (54 to 62 atoms): 105 to 247 s each on 16 vCPUs (Intel Xeon).", "optB88-vdW single point on a slab in our DFT code, with a search for lower electronic states, 2 runs (54 to 62 atoms): 28 to 50 s each on 16 vCPUs (AMD EPYC, Intel Xeon).", "RPBE single point on a slab in our DFT code, with a search for lower electronic states, 2 runs (54 to 62 atoms): 16 to 19 s each on 16 vCPUs (AMD EPYC).", "searches for saddles and their ends with a learned potential, and not DFT (62 atoms): 14 s on one shared H100.", "rev-vdW-DF2 force constants of an adsorbate by finite differences in our DFT code, 2 runs (62 atoms): 151 to 564 s each on 16 vCPUs (AMD EPYC, Intel Xeon)."]}